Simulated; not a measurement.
{"formula": "Na3Ce2USe6", "space_group": "C2/m", "property": "relaxed structure and formation energy", "method": {"name": "r²SCAN+rVV10", "program": "dft", "known_error": "On compounds of Pa to Cm in our tests, with or without rVV10, it missed over 50 measured formation enthalpies by 0.07 to 0.08 eV per atom and 147 volumes by 2.2% on average. Its competing phases and elements may have used any of our builds. Put on one zero, their energies agreed within 0.13 meV per atom in nine of ten, but about one magnetic run in fifty ended in another state."}, "notes": ["A learned potential took the relaxation's first steps, and DFT finished it. No distortion of lower symmetry was looked for, except any that an order of spins or orbitals brings, so the crystal may be unstable against one.", "The values with spin–orbit coupling rest on a further run, with no atom moved and the spins started along c. All the others leave it out. With Pa to Cm we haven't tested the coupling's effect on the formation energy against measurement, and it can differ much between functionals and between programs.", "The hull is built from a list of measured and predicted phases of these elements, in the same method. Most of those were relaxed by a learned potential and then loosely by DFT, which in a few left the potential's cell as it was.", "In our tests the cohesive energies of Th to Cm missed by up to 1 eV per atom.", "A label such as Na1 counts that element's sites, in the structure's order.", "The formation energy is relative to bcc Na, fcc Ce, α-U and trigonal Se.", "Our list of phases has no other structure of this formula, so none was compared.", "r²SCAN leaves the 4f electron of trivalent Ce at the Fermi level, which can make an insulator a metal. A partly filled 4f shell has several states in r²SCAN, and a calculation can end in one that is up to 0.1 eV per atom above the lowest.", "A partly filled 5f shell has several states in r²SCAN, and a calculation can end in one that is up to 0.1 eV per atom above the lowest, with another gap and another ranking of the magnetic orders.", "The moments on uranium are the spins alone, without the orbital moment, which opposes the spin and is usually as large or larger. The real moments on uranium, and their order, may be quite different, or they may vanish.", "Uranium has no stable isotope, so this crystal is radioactive.", "With spin–orbit coupling a gap in r²SCAN+rVV10 is usually too narrow, so it needn't be nearer the real one than the gap without.", "r²SCAN+rVV10 can choose the wrong magnetic order, or give one to a crystal that really has none.", "The moment on Ce is the spin alone, without the orbital moment, which opposes the spin and is usually larger."], "caution": "Some of these results are doubtful; see the notes after them.", "structure": {"cell": {"a": 7.404, "b": 12.824, "c": 7.296, "beta": 109.77}, "sites": [["Na", "2a", 0, 0, 0], ["Na", "4g", 0, 0.3325, 0], ["Ce", "4h", 0, 0.1666, 0.5], ["U", "2d", 0, 0.5, 0.5], ["Se", "4i", 0.2499, 0, 0.7403], ["Se", "8j", 0.2453, 0.3349, 0.7405]], "relaxed_in": "r²SCAN+rVV10", "before_relaxation": {"source": "a calculated one from the Alexandria database", "space_group": "C2/m", "cell": {"a": 7.35, "b": 12.731, "c": 7.421, "beta": 109.29}, "sites": [["Na", "2a", 0, 0, 0], ["Na", "4g", 0, 0.3326, 0], ["Ce", "4h", 0, 0.1666, 0.5], ["U", "2d", 0, 0.5, 0.5], ["Se", "4i", 0.2515, 0, 0.7347], ["Se", "8j", 0.242, 0.3366, 0.7357]]}}, "values": {"formation_energy_eV_per_atom": -1.818, "energy_above_hull_meV_per_atom": 1, "cohesive_energy_eV_per_atom": 4.68, "band_gap_eV": 0.44, "gap_is_direct": true, "least_direct_gap_eV": 0.44, "density_g_per_cm3": 5.41, "volume_Å3_per_atom": 27.16, "magnetic_order": "ferromagnetic", "kind_of_order_is_decided_in_this_method": false, "net_moment_μB_per_formula_unit": 5.0, "formation_energy_with_spin_orbit_eV_per_atom": -1.807, "band_gap_with_spin_orbit_eV": 0.31, "dimensions_of_bonding": 3, "is_polar": false, "nearest_neighbours_Å": {"U–Se": 2.95, "Ce–Se": 2.98, "Na–Se": 3.03}, "neighbours": {"Na1": "6 Se (4 at 3.03 and 2 at 3.06 Å) [NaSe₆ octahedron]", "Na2": "6 Se (2 at 3.03, 2 at 3.04 and 2 at 3.06 Å) [NaSe₆ octahedron]", "Ce": "6 Se at 2.98 Å [CeSe₆ octahedron]", "U": "6 Se at 2.95 Å [USe₆ octahedron]", "Se1": "1 U at 2.95 Å, 2 Ce at 2.98 Å and 3 Na (2 at 3.04 and 1 at 3.06 Å)", "Se2": "1 U at 2.95 Å, 2 Ce at 2.98 Å and 3 Na (2 at 3.03 and 1 at 3.06 Å)"}, "lowest_mixture_of_other_formulas": [{"formula": "NaCeSe2", "space_group": "R-3m", "share_of_atoms": 0.667, "formation_energy_eV_per_atom": -1.948, "structure_is_from": "the Materials Project"}, {"formula": "NaUSe2", "space_group": "R-3m", "share_of_atoms": 0.333, "formation_energy_eV_per_atom": -1.559, "structure_is_from": "Alexandria"}], "energy_above_that_mixture_meV_per_atom": 1}, "notes_on_the_results": {"notes": ["Through its 6 Se, each Na shares edges with 6 Na, 4 Ce and 2 U, and corners with 4 Ce and 2 U. Through its 6 Se, Ce shares edges with 6 Na, 3 Ce and 3 U, and corners with 6 Na. Through its 6 Se, U shares edges with 6 Na and 6 Ce, and corners with 6 Na.", "The magnetic order is undecided, since the lowest states are too close to rank with confidence.", "The gap depends on the order: in r²SCAN+rVV10 and on the same k-points, another state, with opposed spins and no net moment, has a gap that is 0.13 eV wider.", "The band gap is direct, at the zone-boundary point k = (0, 1, 0). Both edges of the gap belong to the majority spin. The valence bands are as high at the zone-boundary point k = (0.5, 0.5, 0), to within 0.01 eV. r²SCAN puts the filled 5f levels of uranium too high and the empty ones too low, so the real gap may be much wider than r²SCAN's. Here k is in the reciprocal axes of the conventional cell.", "Spin–orbit coupling changes the gap by at most a third, and on average narrows the direct gaps by under a third of the least one, so the bands are taken not to be inverted by it."]}, "run_times": {"relaxation_and_ground_state": ["The learned potential PET-OMat, first guess at the structure, which DFT may not use (12 atoms): 8 s on 4 vCPUs (AMD EPYC).", "r²SCAN+rVV10 single point (12 atoms, 30 k-points, spin-polarised): 3.1 min on 4 vCPUs (Intel Xeon).", "r²SCAN+rVV10 single point, 12 runs (spin-polarised): from 31 s (12 atoms, 4×4×4 k-mesh, light settings) to 3.5 min (12 atoms, 192 k-points) on 16 vCPUs (Intel Xeon), summing to 20 min.", "r²SCAN+rVV10 relaxation (12 atoms, 4×4×4 k-mesh, spin-polarised, 6 steps): 6.9 min on 16 vCPUs (Intel Xeon).", "r²SCAN+rVV10 single point (12 atoms, 4×4×4 k-mesh, light settings): 28 s on 4 vCPUs (Intel Xeon).", "r²SCAN+rVV10 single point, 6 runs (spin-polarised): from 45 s (24 atoms, 32 k-points, light settings) to 2.7 min (24 atoms, 90 k-points) on 16 vCPUs (Intel Xeon), summing to 9.4 min.", "r²SCAN+rVV10 single point with band energies, 3 runs (12 atoms, spin-polarised): from 76 s (36 k-points, bands at 14 k-points) to 2.8 min (180 k-points, bands at 130 k-points) on 16 vCPUs (Intel Xeon), summing to 6.5 min.", "r²SCAN+rVV10+SOC single point with band energies, 2 runs (12 atoms, 36 k-points): 7.2 min (bands at 14 k-points) and 17 min (with a search for the band edges over many further k-points) on 16 vCPUs (Intel Xeon).", "Together these used 18 vCPU-hours."]}}